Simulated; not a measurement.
{"formula": "Ti3Fe8Al", "space_group": "R3m", "property": "relaxed structure and formation energy", "method": {"name": "r²SCAN", "program": "dft", "known_error": "On magnetic metals in our tests, it missed measured formation enthalpies by 0.08 eV per atom and volumes by 2% on average. Its competing phases and elements may have used any of our builds. Put on one zero, their energies agreed within 0.13 meV per atom in nine of ten, but about one magnetic run in fifty ended in another state."}, "notes": ["A learned potential took the relaxation's first steps, and DFT finished it. No distortion of lower symmetry was looked for, except any that an order of spins or orbitals brings, so the crystal may be unstable against one.", "The hull is built from a list of measured and predicted phases of these elements, in the same method. Most of those were relaxed by a learned potential and then loosely by DFT, which in a few left the potential's cell as it was.", "In our tests the cohesive energies of 22 transition metals missed by 0.4 eV per atom on average, and a compound carries its elements' errors in proportion.", "The states at the Fermi level are averaged over about 0.1 eV.", "A label such as Ti1 counts that element's sites, in the structure's order.", "The formation energy is relative to ω-Ti (lower in r²SCAN than its usual form), ferromagnetic bcc Fe and fcc Al.", "Our list of phases has no other structure of this formula, so none was compared.", "r²SCAN puts the magnetic metals Cr, Fe and Co too low in energy beside many of their compounds, so one that has been made can seem unstable, most of all where that element is among its competing phases. In our tests, the formation energies of CoSb, Co₂P, Zr₂Co, HfCo₂, FeGe, FeSi and Cr₃Si lay about 0.1 to 0.2 eV per atom above measured ones, but those of Pt's alloys with Cr or Fe (CrPt₃, FePt, FePt₃ and Fe₃Pt) lay about as far below.", "r²SCAN can give a metal moments that are too large, or that the real one lacks, and can choose the wrong order."], "values": {"formation_energy_eV_per_atom": -0.214, "energy_above_hull_meV_per_atom": 8, "cohesive_energy_eV_per_atom": 4.79, "band_gap_eV": 0.0, "states_at_fermi_level_per_eV_per_atom": 0.59, "unenhanced_sommerfeld_coefficient_mJ_per_K2_per_mol_of_atoms": 1.38, "density_g_per_cm3": 6.53, "volume_Å3_per_atom": 13.08, "magnetic_order": "ferrimagnetic", "kind_of_order_is_decided_in_this_method": true, "net_moment_μB_per_formula_unit": 14.21, "dimensions_of_bonding": 3, "is_polar": true, "nearest_neighbours_Å": {"Fe–Fe": 2.39, "Ti–Fe": 2.78, "Fe–Al": 2.81}, "neighbours": {"Ti1": "12 Fe (3 at 2.78, 3 at 2.81 and 6 at 2.83 Å), 3 Al at 2.93 Å and 1 Ti at 2.99 Å", "Ti2": "12 Fe (3 at 2.81, 3 at 2.82 and 6 at 2.83 Å) and 4 Ti (3 at 2.96 and 1 at 2.99 Å)", "Ti3": "12 Fe (6 at 2.80, 3 at 2.83 and 3 at 2.87 Å), 1 Al at 2.90 Å and 3 Ti at 2.96 Å", "Fe1": "6 Fe (3 at 2.39 and 3 at 2.40 Å), 3 Ti at 2.81 Å and 3 Al at 2.81 Å [icosahedron]", "Fe2": "6 Fe at 2.41 Å and 6 Ti (3 at 2.81 and 3 at 2.83 Å) [icosahedron]", "Fe3": "6 Fe (3 at 2.40 and 3 at 2.41 Å), 1 Al at 2.81 Å and 5 Ti (4 at 2.83 and 1 at 2.87 Å) [icosahedron]", "Fe4": "6 Fe (1 at 2.39, 2 at 2.40 and 3 at 2.41 Å), 4 Ti (1 at 2.78, 2 at 2.80 and 1 at 2.82 Å) and 2 Al at 2.82 Å [icosahedron]", "Al": "12 Fe (6 at 2.81 and 6 at 2.82 Å) and 4 Ti (1 at 2.90 and 3 at 2.93 Å)"}, "lowest_mixture_of_other_formulas": [{"formula": "TiFe2", "space_group": "Fd-3m", "share_of_atoms": 0.625, "formation_energy_eV_per_atom": -0.218, "structure_is_by_analogy": true}, {"formula": "Fe3Al", "space_group": "R-3m", "share_of_atoms": 0.25, "formation_energy_eV_per_atom": -0.188, "structure_is_from": "our own calculations"}, {"formula": "Ti2Fe3Al", "space_group": "P6_3/mmc", "share_of_atoms": 0.125, "formation_energy_eV_per_atom": -0.31, "structure_is_by_analogy": true}], "energy_above_that_mixture_meV_per_atom": 8}, "structure": {"cell": {"a": 4.803, "c": 23.574}, "sites": [["Ti", "3a", 0, 0, 0], ["Ti", "3a", 0, 0, 0.1269], ["Ti", "3a", 0, 0, 0.5037], ["Fe", "3a", 0, 0, 0.3138], ["Fe", "3a", 0, 0, 0.8139], ["Fe", "9b", 0.167, 0.833, 0.397], ["Fe", "9b", 0.1671, 0.8329, 0.8977], ["Al", "3a", 0, 0, 0.6268]], "relaxed_in": "r²SCAN", "before_relaxation": {"source": "a guess, made by putting other elements into another crystal's structure, and relaxing or resizing it with learned potentials", "space_group": "R3m", "cell": {"a": 4.804, "c": 23.519}, "sites": [["Ti", "3a", 0, 0, 0], ["Ti", "3a", 0, 0, 0.1267], ["Ti", "3a", 0, 0, 0.5032], ["Fe", "3a", 0, 0, 0.3138], ["Fe", "3a", 0, 0, 0.8139], ["Fe", "9b", 0.167, 0.833, 0.3971], ["Fe", "9b", 0.1668, 0.8332, 0.8977], ["Al", "3a", 0, 0, 0.6264]]}}, "notes_on_the_results": {"notes": ["The TiFe₂ in the mixture lies 7 meV per atom below a measured form, which is in space group P6_3/mmc (COD 1539904).", "The relaxed crystal is itself among the listed phases, one built by analogy with a form of Zr₃Fe₈Al."]}, "run_times": {"relaxation_and_ground_state": ["The learned potential PET-OMat, first guess at the structure, which DFT may not use (12 atoms): 9 s on 4 vCPUs (AMD EPYC).", "r²SCAN single point, 2 runs (12 atoms, spin-polarised): 34 s (64 k-points) and 78 s (256 k-points, light settings) on 4 vCPUs (AMD EPYC).", "r²SCAN relaxation, 2 runs (12 atoms, 256 k-points, spin-polarised): 20 s (6 steps) and 59 s (7 steps) on 16 vCPUs (AMD EPYC).", "r²SCAN single point, 26 runs (12 atoms, 256 k-points, light settings): from 12 s to 57 s (spin-polarised) on 4 vCPUs (AMD EPYC), summing to 14 min.", "r²SCAN single point, 29 runs (spin-polarised): from 8 s (24 atoms, 128 k-points, light settings) to 50 s (12 atoms, 576 k-points) on 16 vCPUs (AMD EPYC), summing to 8.7 min.", "r²SCAN single point with band energies (12 atoms, 500 k-points, bands at 154 k-points, spin-polarised): 38 s on 16 vCPUs (AMD EPYC).", "Together these used 3.9 vCPU-hours."]}}